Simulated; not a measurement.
{"formula": "SrTi(AsO4)2", "space_group": "C2/m", "property": "point defect", "of": {"defect": "O vacancy", "site": ["O", "4i", 0.3013, 0, 0.9222]}, "method": {"name": "r²SCAN supercell at one k-point, searched from several starting structures in PBEsol, corrected for its size, and set against HSE06's band edges", "program": "VASP 6.6.1, with our DFT code for the band edges and the permittivity, and pydefect 0.10.1 for the correction", "known_error": "Seven anion vacancies' levels were 0.6 eV from measured ones on average; formation energies were 0.5 eV off for Schottky and Frenkel pairs, nearly all in halides, and a like calculation of neutral oxygen vacancies was 0.8 eV off."}, "notes": ["Only the nearest neighbours are listed, so longer bonds may be left out.", "The remaining notes are on the crystal's structure and ground state.", "The gap in r²SCAN is typically 20 to 30% too narrow, by our tests."], "caution": "Some of these results are doubtful; see the notes after them.", "values": {"stable_charges": null, "transition_levels": null, "formation_energy_with_fermi_level_at_valence_band_top_eV": null, "formation_energy_with_fermi_level_in_mid_gap_eV": null}, "structure": {"cell": {"a": 8.224, "b": 5.46, "c": 7.42, "beta": 93.28}, "sites": [["Sr", "2a", 0, 0, 0], ["Ti", "2c", 0, 0, 0.5], ["As", "4i", 0.3685, 0, 0.7166], ["O", "4i", 0.2293, 0, 0.5413], ["O", "4i", 0.3013, 0, 0.9222], ["O", "8j", 0.0136, 0.2463, 0.3058]], "relaxed_in": "r²SCAN", "starting_structure": "a calculated one, made by putting other elements into a structure from the Materials Project or the Crystallography Open Database and relaxing it with the learned potential PET-OMat"}, "ground_state": {"method": "r²SCAN", "program": "our DFT code", "energy_above_hull_meV_per_atom": 14, "magnetic_order": "none"}, "notes_on_the_results": {"notes": ["By its imaginary polar vibration the perfect crystal would distort at 0 K, and these numbers are for the undistorted form.", "Charges from +2 to 0 were calculated, in a supercell of 96 atoms whose images lie 10.9 Å apart. There, at one k-point, VASP relaxed eight defect structures with PBEsol, and then, with r²SCAN, the best at each charge that the defect held. A relaxation stops, often at its first step in the second functional, once it is predicted to gain under 4 meV more in the first or 8 meV in the second, and that gain is counted. One that runs out of steps may have up to 50 meV left. The size correction (after Kumagai and Oba) uses a static permittivity taken as 9 to 150 by axis. In our DFT code's perturbation theory with r²SCAN a polar vibration is imaginary, at 32i cm⁻¹, so the crystal has no static permittivity of its own, and that vibration is taken as real and very soft. Of three sites it is on the one that is lowest at a charge of +2, by 0.42 and 0.69 eV in PBEsol. Its other charges were started only there, and on another site its levels may differ.", "The band edges are HSE06's, by our DFT code, 4.2 eV apart. Aligned by the mean electrostatic potential, HSE06's valence-band top lies 0.79 eV below r²SCAN's, and its conduction-band bottom 0.54 eV above r²SCAN's, whose gap is 2.83 eV with the supercell's settings. Unless it is said below, a deep level stays put while those edges move, so its depth changes by that edge's shift.", "The defect's levels aren't settled, since the perfect crystal itself gains by the distortion that the defect sets off.", "What follows is what came out all the same, and none of it is settled. Started from the distortion around one of the defect's states, the perfect supercell falls by 0.34 eV in PBEsol, and each state's energy may hold a gain of that kind. As the Fermi level rises through the gap, the defect's charge goes from +2 to 0. (+2/0) lies 2.32 eV above the valence-band top and 1.84 eV below the conduction-band bottom. It takes more than one electron at once (negative U), and there the charge +1 lies 0.92 eV higher.", "At a charge of +2, one O atom nearby moves 1.0 Å towards the site, and then has 2 As at 1.80 Å and 1 Ti at 2.43 Å, while 2 other O atoms move 0.5 to 0.6 Å. At a charge of 0, its nearest As (at first 1.65 Å away) moves about 0.3 Å inwards.", "Formation energy, not settled: −0.26 eV with the Fermi level in mid-gap (−4.42 eV at the valence-band top and 0.21 eV at the conduction-band bottom), under the conditions of growth that favour the defect most, with a chemical potential, counted from the element at 0 K, of −1.60 eV for O, in equilibrium with solid TiO₂ from the Materials Project, solid As₂O₃ from the Materials Project and solid Sr₂TiO(AsO₄)₂ (structure by analogy). Under the conditions that favour it least, it costs 0.50 eV more. Where the energy is below zero, the defect would form until it had moved the Fermi level. These energies put the crystal 14 meV per atom above its competing phases, which is within the functional's error, so the chemical potentials are those at which those phases coexist.", "No run was made at a negative charge, since the search stops where PBEsol shows no level of the defect's own for more electrons, so such a state isn't ruled out."]}, "run_times": {"this_property": ["Our DFT code, r²SCAN single point (12 atoms, 63 k-points): 6 s on 4 vCPUs (Intel Xeon).", "Our DFT code, HSE06 single point with band energies (12 atoms, 63 k-points, bands at 4 k-points): 59 s on 16 vCPUs (Intel Xeon).", "Our DFT code, r²SCAN single point with band energies (12 atoms, 147 k-points, bands at 4 k-points): 10 s on 4 vCPUs (Intel Xeon).", "Our DFT code, r²SCAN DFPT Γ-point phonons, permittivity and Born charges with their ground state (12 atoms, 96 k-points): 6.3 min on 16 vCPUs (Intel Xeon).", "pydefect, finite-size charge corrections, 8 runs: 2 to 4 s each on 4 vCPUs (AMD EPYC), summing to 24 s.", "Its runs, timed or not, include those on the perfect crystal, and any on an element, but not those behind its hull of competing phases."]}}